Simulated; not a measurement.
{"formula": "Ce2Ni21B6", "space_group": "Fm-3m", "property": "optical response and colour of a metal", "method": {"name": "r²SCAN", "program": "dft", "known_error": "In our tests on 21 metals, its reflectance near 633 nm missed the measured one by 4 percentage points in the median, but by 19 to 28 in copper, TiN and AuAl₂, and in an earlier test by 38 in VN."}, "notes": ["The spectrum is that of independent particles, without local fields or spin–orbit coupling. The free electrons' damping isn't calculated, but taken as 0.1 eV. The transitions between bands are smeared by 0.1 eV, and their lifetimes, which would smooth peaks and dips, are left out.", "A reflectance is a flat surface's at normal incidence, and the colour is that of its mirror reflection in daylight. They and ε are means over polarisations. The film is free-standing and has that mean ε, and the sunlight is AM1.5G. The sphere is far smaller than the wavelength, and a value for a range is a mean over photon energy.", "Correlation, which makes the electrons of a narrow f band heavier, is left out, so the real plasma energies are probably lower. r²SCAN misplaces the f levels of Ce, so the transitions from or to them are unreliable.", "The lowest plasmon is taken as the first energy at which ε₁ rises through zero with an ε₂ under 2, or under 5 if that zero is sharp. The strongest peak of energy loss can lie far higher. Over 8 eV ε₁ often grazes zero, so the plasmon can be many eV wide, and another zero could have counted. Its energy hasn't been tested against measurement.", "The remaining notes are on the crystal's structure and ground state.", "r²SCAN leaves the 4f electron of trivalent Ce at the Fermi level, which can make an insulator a metal. A partly filled 4f shell has several states in r²SCAN, and a calculation can end in one that is up to 0.1 eV per atom above the lowest."], "values": {"unscreened_plasma_energy_of_free_electrons_eV": 2.58, "lowest_plasmon_eV": 11.32, "interband_onset_eV": null, "reflectance_percent": {"450 nm": 54, "550 nm": 55, "633 nm": 57, "650 nm": 59}, "permittivity_at_633_nm": {"ε1": -3.3, "ε2": 20}, "interband_ε2": {"0.5 eV": 71, "0.75 eV": 61, "1 eV": 44, "1.25 eV": 44, "1.5 eV": 30, "2 eV": 19, "3 eV": 14, "5 eV": 7.9}, "plasmonic_quality_−ε1/ε2_at_633_nm": 0.17, "colour_CIELAB": {"L*": 79, "a*": 0, "b*": 1, "C*": 1}, "sunlight_absorbed_by_an_opaque_piece_percent": 40, "daylight_through_a_10_nm_film_percent": 22, "absorption_of_a_small_sphere_in_water_um2_per_um3": {"400 to 700 nm": 15, "700 to 1350 nm": 4.2}, "mean_interband_ε2_from_800_to_2500_nm": 48}, "structure": {"cell": {"a": 10.598}, "sites": [["Ce", "8c", 0.25, 0.25, 0.25], ["Ni", "4a", 0, 0, 0], ["Ni", "32f", 0.3867, 0.3867, 0.3867], ["Ni", "48h", 0, 0.1686, 0.1686], ["B", "24e", 0.2682, 0, 0]], "relaxed_in": "r²SCAN", "starting_structure": "a measured one from the Crystallography Open Database"}, "ground_state": {"method": "r²SCAN", "program": "dft", "energy_above_hull_meV_per_atom": 13, "magnetic_order": "none"}, "notes_on_the_results": {"notes": ["The mean ε₁ first rises through zero at 0.59 eV, but with an ε₂ of 68 that is too damped to count as a plasmon. The lowest zero that is sharp, or has little loss, is the plasmon at 11.32 eV.", "The mean ε₂ of the transitions between bands is already over 1 at 0.3 eV, the lowest energy that is looked at, so no onset is given. A clear window, in which it stays under 1 just above the plasmon, is looked for only where the plasmon lies under 5 eV.", "The absorption of a small sphere of it in water has no strong, clear peak between 0.5 and 5 eV, but rises to 57 μm² per μm³ by 5 eV. The sphere's plasmon needs ε₁ near −3.5 and a small ε₂."]}, "run_times": {"this_property": ["r²SCAN single point with independent-particle optics (29 atoms, 6×6×6 k-mesh, 441 bands, k·p interpolation between the k-points): 3.9 min on 4 vCPUs (AMD EPYC)."]}}